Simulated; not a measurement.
{"formula": "CaGeO3", "space_group": "P-1", "property": "point defect", "of": {"defect": "Cl on O's site", "site": ["O", "2i", 0.2252, 0.6373, 0.538]}, "method": {"name": "r²SCAN supercell at one k-point, searched from several starting structures in PBEsol, relaxed in VASP, given its energies by single points in our DFT code, corrected for its size, and set against HSE06's band edges, with VASP's changes of energy in a larger supercell of 150 atoms", "program": "VASP 6.6.1 for the supercells' structures, with our DFT code for their energies, our DFT code for the band edges and the permittivity, and pydefect 0.10.1 for the correction", "known_error": "Twenty donors' levels were 0.15 eV from measured ones on average, but the seven deeper than 0.1 eV were 0.4 off and the worst 1.4; formation energies were 0.5 eV off for Schottky and Frenkel pairs, nearly all in halides, and a like calculation of neutral oxygen vacancies was 0.8 eV off; those tests had no larger supercell. All those tests but the oxygen vacancies' had VASP's energies for the supercells, and not our DFT code's. The cells weren't relaxed again in our DFT code, which would usually change the energies only slightly. A capture's relaxation and emission peak are more sensitive to that."}, "notes": ["Only the nearest neighbours are listed, so longer bonds may be left out. An element's sites are numbered in the order in which the structure lists them. HSE06 often makes so wide a gap too narrow, by a few tenths of an eV or, in the widest, by over 2 eV, so levels may lie further from one edge or both than is given, and one just inside the true gap may be missed. The edges' error also passes into the formation energies of charged states, and of those with a shallow or localised carrier.", "The remaining notes are on the crystal's structure and ground state.", "A real form can lie above another if it is made at high pressure or temperature. DFT can also misrank two forms, as r²SCAN puts rutile above anatase, and hcp Co above bcc.", "The gap in r²SCAN is typically 20 to 30% too narrow, by our tests."], "structure": {"cell": {"a": 7.301, "b": 7.543, "c": 8.135, "alpha": 103.48, "beta": 94.69, "gamma": 90.11}, "sites": [["Ca", "2i", 0.0305, 0.2536, 0.0124], ["Ca", "2i", 0.2586, 0.9268, 0.7078], ["Ca", "2i", 0.2613, 0.426, 0.7084], ["Ge", "2i", 0.2221, 0.5558, 0.3223], ["Ge", "2i", 0.2251, 0.1063, 0.3184], ["Ge", "2i", 0.4466, 0.7738, 0.0945], ["O", "2i", 0.026, 0.5735, 0.192], ["O", "2i", 0.0278, 0.0239, 0.1883], ["O", "2i", 0.2252, 0.6373, 0.538], ["O", "2i", 0.2304, 0.1267, 0.5321], ["O", "2i", 0.2594, 0.3197, 0.2707], ["O", "2i", 0.2892, 0.7257, 0.9194], ["O", "2i", 0.3165, 0.2292, 0.904], ["O", "2i", 0.4186, 0.6296, 0.2387], ["O", "2i", 0.421, 0.9969, 0.2261]], "relaxed_in": "r²SCAN", "starting_structure": "a measured one from the Crystallography Open Database"}, "values": {"host_band_gap_eV": 5.42, "stable_charges": [1, -1], "transition_levels": [{"charges": "+1/-1", "above_valence_band_eV": 3.77, "below_conduction_band_eV": 1.65}], "formation_energy_with_fermi_level_at_valence_band_top_eV": {"+1": -1.77, "0": 2.2, "-1": 5.78}, "formation_energy_with_fermi_level_in_mid_gap_eV": 0.94, "growth_for_these_energies": {"favours_the_defect": "most", "chemical_potentials_from_elements_at_0_K_eV": {"Cl": -2.03, "O": -2.82}, "in_equilibrium_with": ["elemental Ge", "solid Ca₂GeO₄ from the Materials Project", "solid CaCl₂ from the Materials Project"]}, "capture_of_a_carrier": {"charge_before": -1, "captures": "hole", "zero_phonon_line_eV": 3.58, "relaxation_energy_eV": null, "mean_phonon_energy_meV": null, "huang_rhys_factor": null, "classical_barrier_to_nonradiative_capture_eV": null, "emission_peak_if_radiative_eV": null, "emission_width_at_300_K_eV": null}}, "ground_state": {"method": "r²SCAN", "program": "our DFT code", "energy_above_hull_meV_per_atom": 12, "magnetic_order": "none"}, "notes_on_the_results": {"notes": ["Charges from +1 to −1 were calculated, in a supercell of 60 atoms whose images lie 9.7 Å apart. There, at one mean-value k-point, away from Γ, VASP relaxed 36 defect structures with PBEsol, and then, with r²SCAN, the best at each charge that the defect held. A relaxation stops, often at its first step in the second functional, once it is predicted to gain under 4 meV more in the first or 8 meV in the second, and that gain is counted. One that runs out of steps may have up to 50 meV left. The size correction (after Kumagai and Oba) uses a static permittivity of 7.3 to 8.2 by axis. Each of three sites of O had its own search through the charges. The numbers here are for the site O3, on which the defect costs least in r²SCAN, to within 0.05 eV, at a charge of −1. Of the nine sites that O has, only three were calculated.", "Aligned by the mean electrostatic potential, HSE06's valence-band top lies 0.79 eV below r²SCAN's, and its conduction-band bottom 0.36 eV above r²SCAN's, whose gap is 4.28 eV with the supercell's settings. Unless it is said below, a deep level stays put while those edges move, so its depth changes by that edge's shift.", "The formation energies and levels are from single points in our DFT code with r²SCAN, at the same k-point, on the structures that VASP relaxed: the perfect cell's and the defect's at charges of +1, 0 and −1. The elements' energies are our DFT code's too, as the chemical potentials are. The structures, the spins, the orbitals that decide which states count, the changes in the larger supercell and the relaxation that follows a capture are VASP's. So are r²SCAN's own gap and band edges above, and the energy by which the perfect crystal traps a carrier, which therefore compares only roughly with the energies here. Any other structure's energy is VASP's, plus the two codes' difference at the nearest of those charges.", "With r²SCAN, VASP also relaxed the states that are stable or nearly so in a larger supercell, of 150 atoms whose images lie 12.3 Å apart, and corrected them likewise. That changed their energies by +0.01 eV at +1, +0.09 eV at 0 and +0.10 eV at −1. The results include those changes, while the structures, the relaxation that follows a capture and any other state's energy are the first cell's. Counting from the valence-band top, the first cell alone gave (+1/−1) at 3.73 eV.", "The level (+1/−1) takes more than one electron at once (negative U), and there the charge 0 lies 0.19 eV higher.", "At a charge of +1, it has 1 Ge at 2.22 Å and 2 Ca at 2.64 to 2.87 Å, where O had 1 Ge at 1.72 Å and 2 Ca at 2.30 to 2.35 Å, and lies 0.8 Å off the site, and one O atom has moved 0.8 Å off its site. At a charge of −1, it has 3 Ca at 2.68 to 2.87 Å, 3 Ge at 2.73 to 2.87 Å and 8 O at 2.89 to 3.15 Å, where O had 1 Ge at 1.72 Å, 2 Ca at 2.30 to 2.35 Å and 3 O at 2.86 to 3.01 Å, and lies 1.4 Å off the site, and 2 O atoms have moved 0.8 to 0.9 Å off their sites.", "These energies put the crystal 3 meV per atom above its competing phases of other formulas, which is within the functional's error, so it is taken as level with them, which narrows the chemical potentials' range or fixes them.", "At a charge of −1 the defect can capture a hole from the valence-band top, which frees 3.58 eV. The energy that the atoms then give to phonons is too sensitive to the small forces that were left on the initial structure, so it isn't given, and nor is what follows from it. Any error in HSE06's gap passes into these energies. This capture is at the level (0/−1), 3.58 eV above the valence-band top and 1.84 eV below the conduction-band bottom. That isn't among the levels above, since the state at a charge of 0 misses being stable by 0.19 eV where it comes nearest. In that state, with one unpaired electron and 61% of the atoms' spin on one Ge and one O, it has 3 Ge at 2.52 to 3.10 Å, 4 Ca at 2.68 to 3.47 Å and 4 O at 2.95 to 3.03 Å, where O had 1 Ge at 1.72 Å, 2 Ca at 2.30 to 2.35 Å and 2 O at 2.86 to 2.99 Å, and lies 1.2 Å off the site, and 2 O atoms have moved 0.7 to 0.9 Å off their sites. The hole is taken from its band's edge, though by this method it first traps itself in this crystal, by 0.74 eV, which would lower the zero-phonon line by as much.", "The levels on the other sites are only for information, and are from r²SCAN's energies in the first supercell, counted from HSE06's valence-band top. On O1 it costs 0.06 eV more in mid-gap, and has (+1/−1) at 4.10 eV. On O5 it costs 0.83 eV more in mid-gap, and has (+1/−1) at 3.57 eV.", "Cl₂ and O₂ are taken as no richer than at 1000 K and 1 bar, and all else is at 0 K. With the Fermi level less than 1.77 eV above the valence-band top its energy is below zero, so it would form until it had pushed the Fermi level back. The supercell's shape and volume were held, and the strain around this Cl reaches its images, so the formation energies may be too high or too low.", "The remaining notes are on the crystal's structure and ground state.", "The crystal lies 12 meV per atom above another structure of this formula, one from the Materials Project in space group I4_1/a."]}, "run_times": {"this_property": ["Our DFT code, r²SCAN single point (30 atoms, 24 k-points): 8 s on 16 vCPUs (AMD EPYC).", "Our DFT code, r²SCAN single point, 4 runs (60 atoms, 1 k-point): from 25 s (charged cell) to 58 s on 4 vCPUs (Intel Xeon), summing to 2.9 min.", "Our DFT code, HSE06 single point with band energies (30 atoms, 18 k-points, bands at 6 k-points): 3.8 min on 16 vCPUs (AMD EPYC).", "Our DFT code, r²SCAN single point with band energies (30 atoms, 48 k-points, bands at 4 k-points): 12 s on 16 vCPUs (AMD EPYC).", "Our DFT code, r²SCAN DFPT Γ-point phonons, permittivity and Born charges with their ground state (30 atoms, 24 k-points, further k-points of its own for the field's response): 2.0 min on 16 vCPUs (AMD EPYC).", "pydefect, finite-size charge corrections, 35 runs: 1 to 4 s each on 4 vCPUs (AMD EPYC), summing to 53 s.", "Its runs, timed or not, include those on the perfect crystal, and any on an element, but not those behind its hull of competing phases."]}}